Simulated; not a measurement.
{"formula": "Cs4PoO4", "space_group": "P-1", "property": "electric field gradients and quadrupole couplings", "method": {"name": "r²SCAN+rVV10", "program": "dft", "known_error": "In our tests on 74 crystals, 83 quadrupole couplings of various elements lay typically 10% from the measured ones, and within 25% four times in five, though small ones can be far off."}, "notes": ["The gradients are for atoms at rest. Vzz is the tensor's principal value of largest size. A coupling is the size of eQVzz/h, for the isotope's tabulated quadrupole moment Q (Stone, IAEA, INDC(NDS)-0833, 2021). A site's number counts its element's sites in the structure's order.", "Spin–orbit coupling is left out, which can move the gradients at and beside Po. In our tests it moved some heavy elements' by next to nothing, and Bi's in Bi₂Se₃ by over half.", "We haven't compared a gradient at Po with measurement, so the known error doesn't cover it.", "The remaining notes are on the crystal's structure and ground state.", "Nearly all the compounds of Po from which the hull is built are copies of like elements' compounds, so a missing competing phase is likelier than usual."], "caution": "Some of these results are doubtful; see the notes after them.", "values": {"sites": {"Cs1": {"Vzz_1e21_V_per_m2": -11.5, "asymmetry": 0.3, "isotope": "133Cs", "quadrupole_coupling_size_MHz": 0.957, "highest_NQR_line_MHz": 0.203}, "Cs2": {"Vzz_1e21_V_per_m2": 10.2, "asymmetry": 0.63, "isotope": "133Cs", "quadrupole_coupling_size_MHz": 0.845, "highest_NQR_line_MHz": 0.174}, "Cs3": {"Vzz_1e21_V_per_m2": 10.5, "asymmetry": 0.79, "isotope": "133Cs", "quadrupole_coupling_size_MHz": 0.869, "highest_NQR_line_MHz": 0.174}, "Cs4": {"Vzz_1e21_V_per_m2": 15.5, "asymmetry": 0.85, "isotope": "133Cs", "quadrupole_coupling_size_MHz": 1.28, "highest_NQR_line_MHz": 0.254}, "Po": {"Vzz_1e21_V_per_m2": -43.1, "asymmetry": 0.07}, "O1": {"Vzz_1e21_V_per_m2": 4.7, "asymmetry": 0.73, "Vzz_axis": "towards a neighbouring Po", "isotope": "17O", "quadrupole_coupling_size_MHz": 2.91, "highest_NQR_line_MHz": 0.804}, "O2": {"Vzz_1e21_V_per_m2": 12.0, "asymmetry": 0.17, "Vzz_axis": "towards a neighbouring Po", "isotope": "17O", "quadrupole_coupling_size_MHz": 7.46, "highest_NQR_line_MHz": 2.22}, "O3": {"Vzz_1e21_V_per_m2": 4.8, "asymmetry": 0.63, "Vzz_axis": "towards a neighbouring Po", "isotope": "17O", "quadrupole_coupling_size_MHz": 2.97, "highest_NQR_line_MHz": 0.835}, "O4": {"Vzz_1e21_V_per_m2": 6.67, "asymmetry": 0.49, "Vzz_axis": "towards a neighbouring Po", "isotope": "17O", "quadrupole_coupling_size_MHz": 4.13, "highest_NQR_line_MHz": 1.19}}}, "structure": {"cell": {"a": 7.279, "b": 7.276, "c": 10.476, "alpha": 74.53, "beta": 71.29, "gamma": 63.75}, "sites": [["Cs", "2i", 0.0226, 0.2139, 0.0467], ["Cs", "2i", 0.0773, 0.2546, 0.666], ["Cs", "2i", 0.2526, 0.7242, 0.5532], ["Cs", "2i", 0.4769, 0.6703, 0.1283], ["Po", "2i", 0.3634, 0.184, 0.2789], ["O", "2i", 0.1705, 0.0166, 0.2968], ["O", "2i", 0.2027, 0.4187, 0.1518], ["O", "2i", 0.3194, 0.4049, 0.398], ["O", "2i", 0.352, 0.89, 0.8688]], "relaxed_in": "r²SCAN+rVV10", "starting_structure": "a guess, made by putting other elements into another crystal's structure, with its cell estimated from like compounds, by learned potentials and a fit to DFT's volumes"}, "ground_state": {"method": "r²SCAN+rVV10", "program": "dft", "energy_above_hull_meV_per_atom": 0, "magnetic_order": "none"}, "notes_on_the_results": {"notes": ["By Löwdin's projections, O2's p orbital along the axis of Vzz holds 1.42 electrons, and the two across it 1.75 each on average; O3's p orbital along the axis of Vzz holds 1.54 electrons, and the two across it 1.71 each on average; O4's p orbital along the axis of Vzz holds 1.50 electrons, and the two across it 1.73 each on average. These counts move charge from anions to cations, so they compare only between sites with like neighbours, and to about 0.03 electron. In our tests such counts followed large changes of a gradient, but not always those of about 10%.", "Where the asymmetry is near 1, Vzz's sign and axis say little.", "The remaining notes are on the crystal's structure and ground state.", "Spin–orbit coupling narrows the gap in r²SCAN+rVV10 little, if at all. In our tests on such compounds of Pb, Bi or Po, that gap was typically 20 to 30% narrower than HSE06's, which may itself be too wide."]}, "run_times": {"this_property": ["r²SCAN+rVV10 single point with electric field gradients (18 atoms, 90 k-points): 26 s on 16 vCPUs (Intel Xeon).", "r²SCAN+rVV10 single point (18 atoms, 90 k-points): 57 s on 16 vCPUs (Intel Xeon).", "Together these used 22 vCPU-minutes."]}}